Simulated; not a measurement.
{"formula": "CaZr4S8", "space_group": "C2/m", "property": "relaxed structure and formation energy", "method": {"name": "r²SCAN", "program": "dft", "known_error": "On compounds other than oxides and halides in our tests, it missed measured formation enthalpies by 0.06 eV per atom and volumes by 1.6% on average. Its competing phases and elements may have used any of our builds. Put on one zero, their energies agreed within 0.13 meV per atom in nine of ten, but about one magnetic run in fifty ended in another state."}, "notes": ["A learned potential took the relaxation's first steps, and DFT finished it. No distortion of lower symmetry was looked for, except any that an order of spins or orbitals brings, so the crystal may be unstable against one.", "The hull is built from a list of measured and predicted phases of these elements, in the same method. Most of those were relaxed by a learned potential and then loosely by DFT, which in a few left the potential's cell as it was.", "In our tests the cohesive energies of 22 transition metals missed by 0.4 eV per atom on average, and a compound carries its elements' errors in proportion.", "The states at the Fermi level are averaged over about 0.1 eV.", "A label such as Zr1 counts that element's sites, in the structure's order.", "Through its 6 S, Ca shares faces with 2 Zr, and corners with 12 Zr. Through its 6 S, Zr1 shares edges with 6 Zr, and corners with 4 Ca. Through its 6 S, Zr2 shares a face with 1 Ca, edges with 6 Zr, and corners with 2 Ca.", "The formation energy is relative to fcc Ca, ω-Zr (lower in r²SCAN than its usual form) and orthorhombic S₈."], "structure": {"cell": {"a": 12.631, "b": 7.302, "c": 9.259, "beta": 132.14}, "sites": [["Ca", "2a", 0, 0, 0], ["Zr", "4h", 0, 0.2558, 0.5], ["Zr", "4i", 0.2612, 0, 0.5186], ["S", "4i", 0.0177, 0, 0.7105], ["S", "4i", 0.4712, 0, 0.2769], ["S", "8j", 0.2244, 0.2434, 0.2789]], "relaxed_in": "r²SCAN", "before_relaxation": {"source": "a calculated one from the Alexandria database", "space_group": "C2/m", "cell": {"a": 12.622, "b": 7.297, "c": 9.332, "beta": 131.8}, "sites": [["Ca", "2a", 0, 0, 0], ["Zr", "4h", 0, 0.2557, 0.5], ["Zr", "4i", 0.26, 0, 0.5162], ["S", "4i", 0.019, 0, 0.7119], ["S", "4i", 0.4717, 0, 0.2778], ["S", "8j", 0.2241, 0.2443, 0.2788]]}}, "values": {"formation_energy_eV_per_atom": -1.916, "energy_above_hull_meV_per_atom": 14, "cohesive_energy_eV_per_atom": 5.64, "band_gap_eV": 0.0, "states_at_fermi_level_per_eV_per_atom": 0.4, "unenhanced_sommerfeld_coefficient_mJ_per_K2_per_mol_of_atoms": 0.94, "density_g_per_cm3": 3.47, "volume_Å3_per_atom": 24.36, "magnetic_order": "none", "dimensions_of_bonding": 3, "is_polar": false, "nearest_neighbours_Å": {"Zr–S": 2.53, "Ca–S": 2.84}, "neighbours": {"Ca": "6 S at 2.84 Å [CaS₆ octahedron, angles 78 to 102°]", "Zr1": "6 S (2 at 2.56 and 4 at 2.60 Å) [ZrS₆ octahedron]", "Zr2": "6 S at 2.53 to 2.63 Å [ZrS₆ octahedron, angles 85 to 94°]", "S1": "3 Zr (2 at 2.60 and 1 at 2.62 Å) and 1 Ca at 2.84 Å", "S2": "3 Zr (1 at 2.53 and 2 at 2.56 Å)", "S3": "3 Zr (1 at 2.57, 1 at 2.60 and 1 at 2.63 Å) and 1 Ca at 2.84 Å"}, "shortest_distances_of_other_pairs_Å": {"Ca–Zr": 3.56, "Zr–Zr": 3.57}, "lowest_mixture_of_other_formulas": [{"formula": "Zr5S8", "space_group": "R-3m", "share_of_atoms": 0.5, "formation_energy_eV_per_atom": -1.854, "structure_is_by_analogy": true}, {"formula": "ZrS2", "space_group": "P-3m1", "share_of_atoms": 0.308, "formation_energy_eV_per_atom": -1.793, "structure_is_from": "the Materials Project"}, {"formula": "Ca6ZrS8", "space_group": "Fm-3m", "share_of_atoms": 0.192, "formation_energy_eV_per_atom": -2.335, "structure_is_from": "our own calculations"}], "energy_above_that_mixture_meV_per_atom": 12}, "notes_on_the_results": {"notes": ["The crystal lies 14 meV per atom above another structure of this formula, one built by analogy with a form of CaTi₄S₈, in space group R-3m. That structure has a formation energy of −1.930 eV per atom and 23.8 Å³ per atom, and is listed with 13 atoms in its primitive cell. On its own mesh of k-points, that structure's gap is zero in r²SCAN.", "No lower state came from starting with parallel or opposed spins."]}, "run_times": {"relaxation_and_ground_state": ["The learned potential PET-MAD, first guess at the structure, which DFT may not use (13 atoms): 13 s on 4 vCPUs (AMD EPYC).", "r²SCAN single point, 3 runs (13 atoms): from 11 s (108 k-points, light settings) to 19 s (32 k-points, spin-polarised) on 4 vCPUs, summing to 44 s.", "r²SCAN single point, 9 runs: from 8 s (13 atoms, 108 k-points, spin-polarised, light settings) to 14 s (26 atoms, 54 k-points, spin-polarised, light settings) on 16 vCPUs (AMD EPYC), summing to 98 s.", "r²SCAN relaxation (13 atoms, 5×5×5 k-mesh, 5 steps): 11 s on 16 vCPUs (AMD EPYC).", "r²SCAN single point with band energies (13 atoms, 160 k-points, bands at 213 k-points): 13 s on 16 vCPUs (AMD EPYC).", "Together these used 36 vCPU-minutes."]}}